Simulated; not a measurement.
{"formula": "K2IrO4", "space_group": "C2/m", "property": "orbital make-up of the electronic states", "method": {"name": "r²SCAN, with Löwdin's projections of the states", "program": "our DFT code", "known_error": "In our tests on 61 crystals, our DFT code and VASP agreed within 0.05 eV on a centre and 1 point on a share nine times in ten, but another choice of orbitals often changes a share by 10 to 60% of itself, and typically moves a centre by 0.1 eV, or by 0.3 for an early metal's d and 0.7 for a metal's p."}, "notes": ["Our DFT code projects the states on free atoms' orbitals, made orthogonal by Löwdin's method, and our own script averages over energy, so counts and shares are approximate.", "A shell's centre is the mean energy of the middle 80% of its filled states, over all its element's atoms, and its marks are the means around their 10% and 90% points. Its count includes its share of the bonds, so a formally empty shell has one too.", "What a shell has below the lowest energy that is counted, as in the 2s bands of N, O and F, is left out, so its count can be short.", "Energies are from the valence-band top, and states are counted down to −12 eV, or −17 for K 3p. A shell may have gaps between its marks, so its centre is a mean and needn't be a level. Weight in a distant band can pull a mark far out, and the centre too.", "The shares of the highest filled and the lowest empty state are means over any states that are degenerate with them. Those within 0.3 eV can differ, since a flatter band nearby can outweigh that state.", "The rest of the states lies in shells that aren't named, such as most elements' outer s, or in no orbital, as between the atoms. Most metals' empty p shells aren't projected on, so their neighbours' counts and shares take in part of that weight.", "These states are calculated without spin–orbit coupling, which would split Ir 5d, and could mix or swap the make-up of the band edges.", "The remaining notes are on the crystal's structure and ground state.", "The ground state's two gaps alone don't show whether spin–orbit coupling has inverted the bands.", "The magnetic orders were compared without spin–orbit coupling, which is strong on Ir, and can change which is lowest.", "r²SCAN can choose the wrong magnetic order, or give one to a crystal that really has none."], "caution": "The crystal's structure or ground state is in some doubt; see the notes after the results.", "values": {"filled_shells": {"K 3p": {"electrons_per_atom": 5.9, "centre_eV": -12.9, "lower_mark_eV": -13.3, "upper_mark_eV": -12.6}, "Ir 5d": {"electrons_per_atom": 6.1, "centre_eV": -4.86, "lower_mark_eV": -6.9, "upper_mark_eV": -0.6}, "O 2p": {"electrons_per_atom": 4.9, "centre_eV": -3.26, "lower_mark_eV": -6.4, "upper_mark_eV": -1.2}}, "shares_within_0.3_eV_of_the_valence_band_top_percent": {"O 2p": 57, "Ir 5d": 40, "the rest": 3}, "shares_within_0.3_eV_of_the_conduction_band_bottom_percent": {"O 2p": 55, "Ir 5d": 41, "the rest": 4}, "shares_of_the_highest_filled_state_percent": {"O 2p": 59, "Ir 5d": 38, "the rest": 2}, "shares_of_the_lowest_empty_state_percent": {"O 2p": 51, "Ir 5d": 43, "the rest": 6}}, "structure": {"cell": {"a": 11.108, "b": 3.158, "c": 6.6, "beta": 117.68}, "sites": [["K", "4i", 0.3377, 0, 0.3173], ["Ir", "2a", 0, 0, 0], ["O", "4i", 0.0427, 0, 0.3024], ["O", "4i", 0.3763, 0, 0.9451]], "relaxed_in": "r²SCAN", "starting_structure": "a calculated one from the Alexandria database"}, "ground_state": {"method": "r²SCAN", "program": "our DFT code", "energy_above_hull_meV_per_atom": 3, "magnetic_order": "antiferromagnetic"}, "notes_on_the_results": {"notes": ["The highest energy at which K 3p holds most of the states is −12.42 eV, and the next band begins 5.30 eV above that.", "The remaining notes are on the crystal's structure and ground state.", "In its magnetic order, a distortion strains the crystal by up to 0.5% and shifts atoms by up to 0.01 Å, which is averaged out in the structure that is given.", "Without a U, the gap in r²SCAN of a compound with moments on an open d shell can be several times too narrow."]}, "run_times": {"this_property": ["Our DFT code, r²SCAN single point with density of states (14 atoms, 150 k-points, 990-point k-mesh for the density of states, spin-polarised): 81 s on 16 vCPUs (Intel Xeon)."]}}